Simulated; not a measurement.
{"formula": "WMoS4", "space_group": "Amm2", "property": "point defect", "of": {"defect": "W vacancy"}, "method": {"name": "HSE06 supercell at one k-point, with the atoms held where r²SCAN+rVV10 left them after a search in PBEsol, and corrected for its size", "program": "VASP 6.6.1, with our DFT code for the band gap and the permittivities, and pydefect 0.10.1 for the correction", "known_error": "This sort of defect wasn't checked systematically, but donors' levels deeper than 0.1 eV were 0.3 eV from measured ones on average, and anion vacancies' 0.5 eV."}, "notes": ["Charges from +2 to −4 were calculated, in a supercell of 54 atoms whose images lie 9.5 Å apart. There, at one mean-value k-point, away from Γ, VASP relaxed 51 defect structures with PBEsol, and then, with r²SCAN+rVV10, the best at each charge that the defect held. A relaxation stops, often at its first step in the second functional, once it is predicted to gain under 4 meV more in the first or 8 meV in the second, and that gain is counted. One that runs out of steps may have up to 50 meV left. The size correction (after Kumagai and Oba) uses a static permittivity of 5.3 to 14.0 by axis.", "Only the nearest neighbours are listed, so longer bonds may be left out.", "The remaining notes are on the crystal's structure and ground state.", "The gap in r²SCAN+rVV10 is typically 20 to 30% too narrow, by our tests."], "caution": "Some of these results are doubtful; see the notes after them.", "values": {"host_band_gap_eV": 1.53, "stable_charges": [0, -1, -2, -3], "further_charges_may_be_stable": true, "transition_levels": [{"charges": "0/-1", "above_valence_band_eV": 0.24, "below_conduction_band_eV": 1.29}, {"charges": "-1/-2", "above_valence_band_eV": 0.72, "below_conduction_band_eV": 0.81}, {"charges": "-2/-3", "above_valence_band_eV": 1.49, "below_conduction_band_eV": 0.05}]}, "structure": {"cell": {"a": 3.179, "b": 12.642, "c": 5.488}, "sites": [["W", "2a", 0, 0, 0], ["Mo", "2b", 0.5, 0, 0.4978], ["S", "4d", 0, 0.1233, 0.3319], ["S", "4e", 0.5, 0.1231, 0.8329]], "relaxed_in": "r²SCAN+rVV10", "starting_structure": "a calculated one from the Open Quantum Materials Database"}, "ground_state": {"method": "r²SCAN+rVV10", "program": "our DFT code", "energy_above_hull_meV_per_atom": 3, "magnetic_order": "none"}, "notes_on_the_results": {"notes": ["VASP then ran HSE06 on six of the defect's structures and on the perfect cell, with the atoms held. Those are the states that were stable in r²SCAN or might become so, and the hybrid hasn't tested any other charge. The valence-band top is the perfect cell's highest level, moved by r²SCAN's step from its k-point to the true top, and the gap of 1.5 eV is HSE06's by our DFT code. These values leave out spin–orbit coupling, which narrows the ground state's gap by 0.04 eV.", "A hybrid can put a charge's structures and spins in another order than r²SCAN+rVV10 does, and tends to favour bonds between anions. So any other one that r²SCAN+rVV10 had relaxed was to be repeated too, if by r²SCAN+rVV10's differences of energy it would come within 0.2 eV of being stable in HSE06, within 0.5 eV at a charge that HSE06 hadn't yet run, or within 0.8 eV where it has more such bonds than r²SCAN+rVV10's choice. That added seven runs, at a charge of +1, 0, −1 and −2. For the charge of +1, a state with one more such bond and three unpaired electrons lies 0.17 eV below the first one that HSE06 ran, and takes its place. r²SCAN+rVV10 had put it 0.30 eV above its own choice. For the charge of 0, a state with one more such bond lies 0.03 eV below the first one that HSE06 ran, and takes its place. r²SCAN+rVV10 had put it 0.26 eV above its own choice. For the charge of −1, a state with one more such bond lies 0.17 eV below the first one that HSE06 ran, and takes its place. r²SCAN+rVV10 had put it 0.22 eV above its own choice. For the charge of −2, a state with one more such bond and no unpaired electron lies 0.19 eV below the first one that HSE06 ran, and takes its place. r²SCAN+rVV10 had put it 0.20 eV above its own choice.", "As the Fermi level rises through the gap, the defect's charge goes from 0 to −1, then −2, then −3. (0/−1) lies 0.24 eV above the valence-band top and 1.29 eV below the conduction-band bottom. (−1/−2) lies 0.72 eV above the valence-band top and 0.81 eV below the conduction-band bottom. (−2/−3) lies 1.49 eV above the valence-band top and 0.05 eV below the conduction-band bottom. No positive state was found to be stable in the gap (though the crossing (+1/0) lies only 0.11 eV inside the valence band).", "Counting from the valence-band top, the study from r²SCAN+rVV10's energies, in the same gap, has (0/−1) at 0.40 eV; (−1/−2) at 0.79 eV; (−2/−3) at 1.30 eV.", "At a charge of −3, with one unpaired electron and 52% of the atoms' spin on two Mo, its 6 nearest S (at first 2.40 Å away) move about 0.05 Å outwards. At a charge of −2, its 6 nearest S (at first 2.40 Å away) move by up to 0.1 Å outwards and 0.7 Å inwards, and two S have formed a bond of 2.06 Å. At a charge of −1, with one unpaired electron and 61% of the atoms' spin on one Mo and one W, its 6 nearest S (at first 2.40 Å away) move by up to 0.1 Å outwards and 0.7 Å inwards, and two S have formed a bond of 2.06 Å. At a charge of 0, one S atom nearby moves 1.6 Å towards the site, and then has 1 S at 2.05 Å, 1 W at 2.41 Å and 1 Mo at 2.44 Å.", "At a charge of −2 or above, the vacancy's holes can bond the anions around it in many ways. So further starting structures brought those anions together, or moved one towards the empty site. The most promising new structures, if any, were also relaxed in r²SCAN+rVV10, and count where it finds them clearly lower. A still lower one isn't ruled out. That near the conduction-band bottom, and at so high a charge, (−2/−3) may not lie in the gap at all, given the error of the correction for the cell's size.", "The closed shell at a charge of −4 didn't come out stable, but may be, since in r²SCAN the size correction and the valence-band top's move to HSE06's come to over two thirds of its level's height.", "The remaining notes are on the crystal's structure and ground state.", "The crystal's relaxation moved far from the starting structure."]}, "run_times": {"this_property": ["Our DFT code, r²SCAN single point, 2 runs (6 atoms): 4 s (105 k-points) and 7 s (324 k-points) on 4 vCPUs (AMD EPYC).", "Our DFT code, r²SCAN single point with band energies, 4 runs (6 atoms): from 5 s (105 k-points, bands at 39 k-points) to 9 s (243 k-points, bands at 4 k-points) on 4 vCPUs (AMD EPYC), summing to 31 s.", "Our DFT code, HSE06 single point with band energies (6 atoms, 150 k-points, bands at 4 k-points): 50 s on 16 vCPUs (AMD EPYC).", "Our DFT code, r²SCAN DFPT Γ-point phonons, permittivity and Born charges with their ground state (6 atoms, 168 k-points, further k-points of its own for the field's response): 18 s on 16 vCPUs (AMD EPYC).", "pydefect, finite-size charge corrections, 65 runs: 2 to 4 s each on 4 vCPUs, summing to 2.8 min.", "Its runs, timed or not, include those on the perfect crystal, and the semilocal search for the defect's structures."]}}